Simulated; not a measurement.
{"formula": "Co2MnO6", "space_group": "P-1", "property": "refractive index and optical absorption", "method": {"name": "r²SCAN+U+rVV10 by independent particles, moved to HSE06's gap, without excitons, local fields, phonons or spin–orbit coupling", "program": "dft", "known_error": "We have no test on magnets, and in our tests on 54 other crystals with direct gaps over 1.2 eV, it missed the refractive index measured below the gap by 3% on average."}, "notes": ["In a magnet one shift for all transitions is crude, and those within an ion's own shell, which colour many such crystals, are missing. Local fields would lower the index and the absorption most for light polarised perpendicular to its layers. In our tests on four layered semiconductors, that index less the one within the layers was 0.2 to 0.6 too high, so a large birefringence may be half the real one, and a small one many times too small or of the wrong sign.", "The onsets share the error of HSE06's gap. In our tests on 44 magnetic insulators of 3d metals, HSE06 missed the measured gap, mostly an edge of absorption, by 0.7 eV on average, and was usually too wide.", "The remaining notes are on the crystal's structure and ground state.", "The crystal's structure is within 0.1 Å of space group C2/m.", "In our tests on oxides, the gap in r²SCAN with a U missed measured ones by 0.5 eV on average, and was about as often too wide as too narrow.", "r²SCAN+U+rVV10 can choose the wrong magnetic order, or give one to a crystal that really has none.", "With a U, an order of the d orbitals can distort a crystal far more than it really does."], "values": {"refractive_index_at_long_wavelengths": 2.75, "electronic_permittivity": 7.56, "refractive_index_at_589_nm": 3.07, "refractive_index_at_589_nm_by_polarisation": {"at 35° from b": 2.48, "at 46° from c": 3.31, "at 26° from a": 3.33}, "birefringence_at_long_wavelengths": 0.664, "birefringence_at_589_nm": 0.852, "abbe_number": null, "onset_of_direct_absorption_at_1_per_μm_eV": 2.67, "onset_above_band_gap_eV": 0.29, "onset_of_direct_absorption_at_10_per_μm_eV": 2.79, "direct_absorption_at_589_nm_per_μm": 0, "efficiency_of_an_ideal_solar_cell_0.5_μm_thick_by_direct_absorption_percent": 9.8}, "structure": {"cell": {"a": 2.832, "b": 5.481, "c": 6.119, "alpha": 79.43, "beta": 76.64, "gamma": 89.3}, "sites": [["Co", "2i", 0.3342, 0.6643, 0.3344], ["Mn", "1a", 0, 0, 0], ["O", "2i", 0.1601, 0.109, 0.6788], ["O", "2i", 0.1714, 0.5619, 0.6499], ["O", "2i", 0.4977, 0.7674, 0.0162]], "relaxed_in": "r²SCAN+U+rVV10 (U = 2.3 eV on Co and 1.7 eV on Mn)", "starting_structure": "a calculated one from the Alexandria database"}, "ground_state": {"method": "r²SCAN+U+rVV10", "program": "dft", "energy_above_hull_meV_per_atom": 164, "magnetic_order": "antiferromagnetic"}, "notes_on_the_results": {"notes": ["Every transition is moved up by 0.84 eV, which makes the least direct gap 2.42 eV, as in HSE06. The band gap in HSE06 is 2.38 eV, and without phonons nothing is absorbed between the two.", "The transition across r²SCAN+U+rVV10's least direct gap is weak: its Kane energy 2|p|²/m is 0.01 eV, as a mean over polarisations. The first transition at that point whose mean Kane energy is 1 eV or more lies 2.47 eV higher.", "Some polarisation reaches 1 per μm at 2.54 eV, and at 2.73 eV all of them do, a spread of 0.19 eV. The first polarisation lies at 30° from c and the last at 30° from b, 66° apart.", "Up to 9 eV, the mean ε₂, smoothed by 0.1 eV, has a peak of 13 at 4.6 eV.", "The mean index rises by 0.3855 from 656 to 486 nm, for an Abbe number of 5.4, which doesn't count, since the crystal absorbs at or near those wavelengths.", "Sunlight (AM1.5G) offers 7.7 mA/cm² above the band gap of 2.38 eV, of which a film 500 nm thick on a mirror, with no reflection at its front, absorbs 5.1. With only the radiative loss of a perfect absorber with that gap, a film's efficiency would be 9.8%.", "The remaining notes are on the crystal's structure and ground state.", "The crystal's relaxation began in space group C2/m with 9 atoms in the primitive cell, and didn't keep that symmetry."]}, "run_times": {"this_property": ["HSE06 single point with band energies (18 atoms, 48 k-points, bands at 8 k-points, spin-polarised): 58 s on 16 vCPUs (AMD EPYC).", "r²SCAN+U+rVV10 single point with independent-particle optics (18 atoms, 240 k-points, 160 bands, k·p interpolation between the k-points, spin-polarised): 2.6 min on 16 vCPUs (AMD EPYC).", "r²SCAN+U+rVV10 single point with independent-particle optics (18 atoms, 240 k-points, 1 k-point for the optics, 55 empty bands, spin-polarised): 80 s on 16 vCPUs (AMD EPYC).", "Together these used 78 vCPU-minutes."]}}